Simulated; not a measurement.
{"formula": "C38H34N6O2", "space_group": "P-1", "property": "electric field gradients and quadrupole couplings", "method": {"name": "r²SCAN+rVV10", "program": "dft", "known_error": "In our tests on 74 crystals, 83 quadrupole couplings of various elements lay typically 10% from the measured ones, and within 25% four times in five, though small ones can be far off."}, "notes": ["The gradients are for atoms at rest. Vzz is the tensor's principal value of largest size. A coupling is the size of eQVzz/h, for the isotope's tabulated quadrupole moment Q (Stone, IAEA, INDC(NDS)-0833, 2021). A site's number counts its element's sites in the structure's order.", "Our tests had no ²H, and no ¹⁴N in a molecule. Where water or a CH₃, NH₃ or NH₄ group turns, a measured coupling is an average, and can be far smaller."], "caution": "Some of these results are doubtful; see the notes after them.", "structure": {"cell": {"a": 9.214, "b": 9.127, "c": 9.405, "alpha": 103.16, "beta": 90.52, "gamma": 94.2}, "sites": [["C", "2i", 0.0026, 0.3009, 0.2447], ["C", "2i", 0.0089, 0.4578, 0.2807], ["C", "2i", 0.1087, 0.227, 0.3017], ["C", "2i", 0.1139, 0.7948, 0.8553], ["C", "2i", 0.1204, 0.54, 0.3721], ["C", "2i", 0.2081, 0.6442, 0.0137], ["C", "2i", 0.2236, 0.2138, 0.8456], ["C", "2i", 0.2214, 0.3094, 0.3909], ["C", "2i", 0.2274, 0.4663, 0.4263], ["C", "2i", 0.2105, 0.9538, 0.4993], ["C", "2i", 0.3131, 0.5621, 0.0549], ["C", "2i", 0.3481, 0.6864, 0.8176], ["C", "2i", 0.3676, 0.1778, 0.8262], ["C", "2i", 0.3677, 0.0578, 0.0388], ["C", "2i", 0.4347, 0.0872, 0.9132], ["C", "2i", 0.4417, 0.2217, 0.713], ["C", "2i", 0.4309, 0.973, 0.1233], ["C", "2i", 0.4423, 0.5411, 0.9772], ["C", "2i", 0.4558, 0.6049, 0.8546], ["H", "2i", 0.0728, 0.4818, 0.7606], ["H", "2i", 0.0662, 0.8536, 0.9563], ["H", "2i", 0.1025, 0.1043, 0.2756], ["H", "2i", 0.1072, 0.6646, 0.0706], ["H", "2i", 0.1229, 0.6618, 0.4028], ["H", "2i", 0.1678, 0.8775, 0.8021], ["H", "2i", 0.1454, 0.894, 0.402], ["H", "2i", 0.1381, 1.0183, 0.5765], ["H", "2i", 0.2652, 0.1053, 0.0711], ["H", "2i", 0.3049, 0.2525, 0.4339], ["H", "2i", 0.2922, 0.5164, 0.1498], ["H", "2i", 0.2915, 0.0332, 0.4673], ["H", "2i", 0.3153, 0.5306, 0.4959], ["H", "2i", 0.3539, 0.7417, 0.7273], ["H", "2i", 0.3554, 0.8104, 0.5058], ["H", "2i", 0.3768, 0.9541, 0.2203], ["H", "2i", 0.4492, 0.406, 0.2125], ["O", "2i", 0.2776, 0.853, 0.5687], ["N", "2i", 0.1025, 0.2417, 0.8633], ["N", "2i", 0.227, 0.7063, 0.897], ["N", "2i", 0.5083, 0.2601, 0.6211]], "relaxed_in": "r²SCAN+rVV10", "starting_structure": "a measured one from the Crystallography Open Database"}, "values": {"sites": {"C1": {"Vzz_1e21_V_per_m2": 2.44, "asymmetry": 0.73}, "C2": {"Vzz_1e21_V_per_m2": 2.77, "asymmetry": 0.13}, "C3": {"Vzz_1e21_V_per_m2": 2.46, "asymmetry": 0.28}, "C4": {"Vzz_1e21_V_per_m2": 3.85, "asymmetry": 0.3}, "C5": {"Vzz_1e21_V_per_m2": 3.21, "asymmetry": 0.04}, "C6": {"Vzz_1e21_V_per_m2": -3.57, "asymmetry": 0.56}, "C7": {"Vzz_1e21_V_per_m2": -3.66, "asymmetry": 0.15}, "C8": {"Vzz_1e21_V_per_m2": 3.16, "asymmetry": 0.07}, "C9": {"Vzz_1e21_V_per_m2": 3.01, "asymmetry": 0.12}, "C10": {"Vzz_1e21_V_per_m2": 3.6, "asymmetry": 0.08}, "C11": {"Vzz_1e21_V_per_m2": 2.98, "asymmetry": 0.19}, "C12": {"Vzz_1e21_V_per_m2": -3.48, "asymmetry": 0.59}, "C13": {"Vzz_1e21_V_per_m2": -2.94, "asymmetry": 0.46}, "C14": {"Vzz_1e21_V_per_m2": 2.43, "asymmetry": 0.22}, "C15": {"Vzz_1e21_V_per_m2": 2.27, "asymmetry": 0.71}, "C16": {"Vzz_1e21_V_per_m2": -3.78, "asymmetry": 0.2}, "C17": {"Vzz_1e21_V_per_m2": 2.28, "asymmetry": 0.24}, "C18": {"Vzz_1e21_V_per_m2": 3.23, "asymmetry": 0.26}, "C19": {"Vzz_1e21_V_per_m2": 2.78, "asymmetry": 0.16}, "H1": {"Vzz_1e21_V_per_m2": 2.84, "asymmetry": 0.08, "isotope": "2H", "quadrupole_coupling_size_MHz": 0.196, "highest_NQR_line_MHz": 0.151}, "H2": {"Vzz_1e21_V_per_m2": 2.65, "asymmetry": 0.1, "isotope": "2H", "quadrupole_coupling_size_MHz": 0.183, "highest_NQR_line_MHz": 0.142}, "H3": {"Vzz_1e21_V_per_m2": 2.84, "asymmetry": 0.07, "isotope": "2H", "quadrupole_coupling_size_MHz": 0.196, "highest_NQR_line_MHz": 0.151}, "H4": {"Vzz_1e21_V_per_m2": 2.56, "asymmetry": 0.1, "isotope": "2H", "quadrupole_coupling_size_MHz": 0.177, "highest_NQR_line_MHz": 0.137}, "H5": {"Vzz_1e21_V_per_m2": 2.92, "asymmetry": 0.04, "isotope": "2H", "quadrupole_coupling_size_MHz": 0.202, "highest_NQR_line_MHz": 0.153}, "H6": {"Vzz_1e21_V_per_m2": 2.63, "asymmetry": 0.11, "isotope": "2H", "quadrupole_coupling_size_MHz": 0.182, "highest_NQR_line_MHz": 0.141}, "H7": {"Vzz_1e21_V_per_m2": 2.63, "asymmetry": 0.09, "isotope": "2H", "quadrupole_coupling_size_MHz": 0.182, "highest_NQR_line_MHz": 0.14}, "H8": {"Vzz_1e21_V_per_m2": 2.74, "asymmetry": 0.08, "isotope": "2H", "quadrupole_coupling_size_MHz": 0.19, "highest_NQR_line_MHz": 0.146}, "H9": {"Vzz_1e21_V_per_m2": 2.84, "asymmetry": 0.08, "isotope": "2H", "quadrupole_coupling_size_MHz": 0.197, "highest_NQR_line_MHz": 0.151}, "H10": {"Vzz_1e21_V_per_m2": 2.85, "asymmetry": 0.06, "isotope": "2H", "quadrupole_coupling_size_MHz": 0.197, "highest_NQR_line_MHz": 0.151}, "H11": {"Vzz_1e21_V_per_m2": 2.85, "asymmetry": 0.09, "isotope": "2H", "quadrupole_coupling_size_MHz": 0.197, "highest_NQR_line_MHz": 0.152}, "H12": {"Vzz_1e21_V_per_m2": 2.72, "asymmetry": 0.08, "isotope": "2H", "quadrupole_coupling_size_MHz": 0.188, "highest_NQR_line_MHz": 0.145}, "H13": {"Vzz_1e21_V_per_m2": 2.92, "asymmetry": 0.06, "isotope": "2H", "quadrupole_coupling_size_MHz": 0.202, "highest_NQR_line_MHz": 0.154}, "H14": {"Vzz_1e21_V_per_m2": 2.68, "asymmetry": 0.09, "isotope": "2H", "quadrupole_coupling_size_MHz": 0.185, "highest_NQR_line_MHz": 0.143}, "H15": {"Vzz_1e21_V_per_m2": 3.4, "asymmetry": 0.18, "isotope": "2H", "quadrupole_coupling_size_MHz": 0.235, "highest_NQR_line_MHz": 0.187}, "H16": {"Vzz_1e21_V_per_m2": 2.87, "asymmetry": 0.08, "isotope": "2H", "quadrupole_coupling_size_MHz": 0.198, "highest_NQR_line_MHz": 0.153}, "H17": {"Vzz_1e21_V_per_m2": 2.85, "asymmetry": 0.09, "isotope": "2H", "quadrupole_coupling_size_MHz": 0.197, "highest_NQR_line_MHz": 0.152}, "O": {"Vzz_1e21_V_per_m2": -16.8, "asymmetry": 0.94, "isotope": "17O", "quadrupole_coupling_size_MHz": 10.4, "highest_NQR_line_MHz": 2.78}, "N1": {"Vzz_1e21_V_per_m2": -6.51, "asymmetry": 0.81, "Vzz_axis": "towards a neighbouring C", "isotope": "14N", "quadrupole_coupling_size_MHz": 3.22, "highest_NQR_line_MHz": 3.06}, "N2": {"Vzz_1e21_V_per_m2": -3.04, "asymmetry": 0.11, "Vzz_axis": "at 89° to its shortest bond (to C)", "isotope": "14N", "quadrupole_coupling_size_MHz": 1.5, "highest_NQR_line_MHz": 1.17}, "N3": {"Vzz_1e21_V_per_m2": -5.91, "asymmetry": 0.89, "Vzz_axis": "towards a neighbouring C", "isotope": "14N", "quadrupole_coupling_size_MHz": 2.92, "highest_NQR_line_MHz": 2.84}}}, "ground_state": {"method": "r²SCAN+rVV10", "program": "dft", "energy_above_hull_meV_per_atom": 233, "magnetic_order": "none"}, "notes_on_the_results": {"notes": ["By Löwdin's projections, N1's p orbital along the axis of Vzz holds 1.48 electrons, and the two across it 1.17 each on average; N2's p orbital along the axis of Vzz holds 1.39 electrons, and the two across it 1.20 each on average; N3's p orbital along the axis of Vzz holds 1.46 electrons, and the two across it 1.19 each on average. These counts move charge from anions to cations, so they compare only between sites with like neighbours, and to about 0.03 electron. In our tests such counts followed large changes of a gradient, but not always those of about 10%.", "Where the asymmetry is near 1, Vzz's sign and axis say little.", "The remaining notes are on the crystal's structure and ground state.", "Its volume ends 5% smaller than in the measured structure from which it began. The calculation leaves out thermal and zero-point expansion.", "In our tests on crystals of molecules, so narrow a gap in r²SCAN+rVV10 was typically 25 to 40% narrower than HSE06's, which may itself be too narrow."]}, "run_times": {"this_property": ["r²SCAN+rVV10 single point with electric field gradients (80 atoms, 48 k-points): 35 s on 16 vCPUs (Intel Xeon).", "r²SCAN+rVV10 single point (80 atoms, 48 k-points): 56 s on 16 vCPUs (Intel Xeon).", "Together these used 24 vCPU-minutes."]}}